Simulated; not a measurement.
{"formula": "Sr2Pb3SnSe6", "space_group": "C2/m", "property": "Bader charges", "method": {"name": "r²SCAN+rVV10, with Bader's analysis of the density", "program": "our DFT code", "known_error": "In our tests on over 100 crystals, our DFT code's and VASP's mean charges of an element differed by 0.01 e in the median, and by about 0.3 e at most, in perchlorates, where our DFT code's match a calculation with all the electrons."}, "notes": ["Sites are numbered by element in the order of the structure's list, and are given only where an element's atoms differ by 0.05 e or more.", "A Bader charge is not an oxidation state: in a salt it's usually smaller, and in an alloy it also counts how the atoms share the space.", "Our own script averages the atoms' charges, and gives any maximum of the density on a bond between two like atoms of a non-metal or metalloid to those atoms.", "The values leave out spin–orbit coupling.", "The remaining notes are on the crystal's structure and ground state.", "Without spin–orbit coupling, the gap in r²SCAN+rVV10 of a compound of Pb, Bi or Po can be far wider than the real one, as it is in PbTe and Bi₂Te₃.", "With spin–orbit coupling a gap in r²SCAN+rVV10 is usually too narrow, so it needn't be nearer the real one than the gap without."], "values": {"mean_charges_e": {"Sr": 1.49, "Pb": 0.96, "Sn": 0.94, "Se": -1.13}, "charges_of_unlike_sites_e": {"Se1": -1.13, "Se2": -1.23, "Se3": -1.03}, "mean_basin_volumes_Å3": {"Sr": 19.2, "Pb": 25.9, "Sn": 24.5, "Se": 35.0}}, "structure": {"cell": {"a": 18.993, "b": 4.35, "c": 8.721, "beta": 103.29}, "sites": [["Sr", "4i", 0.3347, 0, 0.1686], ["Pb", "2a", 0, 0, 0], ["Pb", "4i", 0.333, 0, 0.6661], ["Sn", "2c", 0, 0, 0.5], ["Se", "4i", 0.1638, 0, 0.5814], ["Se", "4i", 0.1667, 0, 0.0833], ["Se", "4i", 0.4991, 0, 0.744]], "relaxed_in": "r²SCAN+rVV10", "starting_structure": "a calculated one from the Alexandria database"}, "ground_state": {"method": "r²SCAN+rVV10", "program": "our DFT code", "energy_above_hull_meV_per_atom": 27, "magnetic_order": "none"}, "run_times": {"this_property": ["Our DFT code, r²SCAN+rVV10 single point with Bader charges (12 atoms, 135 k-points): 27 s on 16 vCPUs (Intel Xeon)."]}}